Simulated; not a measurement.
{"formula": "Hf2ON2", "space_group": "P1", "property": "effective masses", "method": {"name": "r²SCAN without spin–orbit coupling or phonons, as the bare bands' conductivity masses, averaged over each edge's carriers at 300 K", "program": "The DFT code and BoltzTraP2 26.3.1", "known_error": "In our tests against HSE06 with spin–orbit coupling, r²SCAN's mean masses were 8% off for the electrons of 12 semiconductors and 13% off for the holes of nine, which were mostly too light."}, "notes": ["A carrier's mass is the harmonic mean over directions.", "The distance to the next band is the least at one k-point, among the states within 0.1 eV of the edge.", "The remaining notes are on the crystal's structure and ground state.", "The gap in r²SCAN is typically 20 to 30% too narrow, by our tests."], "structure": {"cell": {"a": 8.698, "b": 8.701, "c": 8.708, "alpha": 109.4, "beta": 109.53, "gamma": 109.43}, "sites": [["Hf", "1a", 0, 0, 0], ["Hf", "1a", 0.0003, 0.4988, 0.5009], ["Hf", "1a", 0.0344, 0.7406, 0.2729], ["Hf", "1a", 0.2194, 0.9568, 0.745], ["Hf", "1a", 0.2521, 0.2051, 0.4489], ["Hf", "1a", 0.2537, 0.7054, 0.961], ["Hf", "1a", 0.295, 0.5288, 0.2456], ["Hf", "1a", 0.4754, 0.2478, 0.2118], ["Hf", "1a", 0.5093, 0.9967, 0.4893], ["Hf", "1a", 0.517, 0.4935, 0.0045], ["Hf", "1a", 0.5349, 0.7457, 0.7899], ["Hf", "1a", 0.7242, 0.4474, 0.744], ["Hf", "1a", 0.7468, 0.271, 0.0279], ["Hf", "1a", 0.7627, 0.78, 0.5295], ["Hf", "1a", 0.7833, 0.0215, 0.2396], ["Hf", "1a", 0.9593, 0.2307, 0.707], ["O", "1a", 0.0412, 0.4783, 0.2586], ["O", "1a", 0.0583, 0.2698, 0.5133], ["O", "1a", 0.2305, 0.4444, 0.9603], ["O", "1a", 0.2417, 0.9545, 0.006], ["O", "1a", 0.2792, 0.0042, 0.5434], ["O", "1a", 0.4547, 0.4559, 0.7199], ["O", "1a", 0.4911, 0.7478, 0.5279], ["O", "1a", 0.7694, 0.7133, 0.751], ["N", "1a", 0.0183, 0.0378, 0.7728], ["N", "1a", 0.2254, 0.2646, 0.2304], ["N", "1a", 0.2642, 0.7612, 0.2222], ["N", "1a", 0.2782, 0.7323, 0.7202], ["N", "1a", 0.4671, 0.2165, 0.9463], ["N", "1a", 0.5105, 0.227, 0.4607], ["N", "1a", 0.5352, 0.759, 0.0387], ["N", "1a", 0.5472, 0.5265, 0.2664], ["N", "1a", 0.732, 0.9792, 0.4498], ["N", "1a", 0.7351, 0.2541, 0.271], ["N", "1a", 0.7412, 0.2135, 0.7655], ["N", "1a", 0.7618, 0.0201, 0.9773], ["N", "1a", 0.7771, 0.5358, 0.0278], ["N", "1a", 0.958, 0.7177, 0.4792], ["N", "1a", 0.9708, 0.5035, 0.7343], ["N", "1a", 0.9977, 0.9504, 0.2273]], "relaxed_in": "r²SCAN", "starting_structure": "a calculated one from the Materials Project"}, "values": {"electron_mass_mₑ": 0.68, "electron_masses_by_direction_mₑ": {"at 18° from [101]": 0.64, "at 22° from a": 0.67, "at 17° from the normal to the ac plane": 0.73}, "electron_density_of_states_mass_mₑ": 0.67, "effective_density_of_conduction_states_at_300_K_per_cm3": 1.4e+19, "conduction_bottom_at": "Γ", "distance_to_the_next_conduction_band_eV": 0.68, "hole_mass_mₑ": 2.3, "hole_masses_by_direction_mₑ": {"at 21° from the normal to the ab plane": 1.2, "at 21° from [1−10]": 2.6, "at 5° from [110]": 11}, "hole_density_of_states_mass_mₑ": 3.5, "effective_density_of_valence_states_at_300_K_per_cm3": 1.7e+20, "valence_top_at": "Γ", "distance_to_the_next_valence_band_eV": 0.05}, "ground_state": {"method": "r²SCAN", "program": "dft", "energy_above_hull_meV_per_atom": 0, "magnetic_order": "none"}, "run_times": {"this_property": ["r²SCAN single point with band energies, 5 runs (40 atoms, 3×3×3 k-mesh): from 57 s (bands at 63 k-points) to 4.9 min (bands at 320 k-points) on 16 vCPUs, summing to 19 min.", "BoltzTraP2, band interpolation and Boltzmann transport (40 atoms, 7 bands, 595 irreducible k-points): 6 s on 4 vCPUs (AMD EPYC).", "Together these used 5.1 vCPU-hours."]}}